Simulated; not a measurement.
{"formula": "Zr3Se4", "space_group": "C2/m", "property": "band gap", "method": {"name": "HSE06, without phonons or spin–orbit coupling", "program": "dft", "known_error": "In our tests HSE06 left no gap in two magnets that are measured to have one of about 1 eV or more."}, "notes": ["The calculation keeps the crystal's symmetry, so it could miss a gap that needs orbitals or charges to order, or atoms to pair."], "caution": "The crystal's structure or ground state is in some doubt; see the notes after the results.", "values": {"band_gap_eV": 0.0, "sizes_of_the_largest_moments_within_atomic_spheres_μB": {"Zr": 0.16}}, "structure": {"cell": {"a": 14.476, "b": 3.687, "c": 6.73, "beta": 116.99}, "sites": [["Zr", "2a", 0, 0, 0], ["Zr", "4i", 0.2535, 0, 0.2975], ["Se", "4i", 0.1086, 0, 0.4459], ["Se", "4i", 0.3661, 0, 0.0339]], "relaxed_in": "r²SCAN", "starting_structure": "a guess, made by putting other elements into another crystal's structure, and relaxing or resizing it with learned potentials"}, "ground_state": {"method": "r²SCAN", "program": "dft", "energy_above_hull_meV_per_atom": 55, "band_gap_eV": 0.0, "magnetic_order": "ferromagnetic", "kind_of_order_is_decided_in_this_method": false}, "notes_on_the_results": {"notes": ["Neither spin has a gap at the Fermi level in HSE06.", "The remaining notes are on the crystal's structure and ground state.", "Another structure of this formula, one built by analogy with a form of Ti₃Se₄, in space group P6_3/m, lies 36 meV per atom below the crystal.", "The magnetic order is undecided, since the lowest states are too close to rank with confidence. DFT often gives a metal weak moments that the real one lacks, so this one's may not be real."]}, "run_times": {"this_property": ["HSE06 single point with band energies (7 atoms, 108 k-points, bands at 10 k-points, spin-polarised): 6.0 min on 16 vCPUs (AMD EPYC)."]}}